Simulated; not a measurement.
{"formula": "C14H14N8NiO2", "space_group": "P2_1/c", "property": "effective masses", "method": {"name": "r²SCAN+rVV10 without spin–orbit coupling or phonons, as the bare bands' conductivity masses, averaged over each edge's carriers at 300 K", "program": "The DFT code and BoltzTraP2 26.3.1"}, "notes": ["The layers lie in the bc plane.", "A carrier's mass is the harmonic mean over directions.", "The distance to the next band is the least at one k-point, among the states within 0.1 eV of the edge.", "A density-of-states mass is that of one band with both spins which would hold as many carriers.", "The moments are held in their order, which a real crystal may have lost at 300 K. Another order, even of nearly the same energy, can halve or double a heavy mass.", "Values are capped at 50 mₑ. A heavier mass is only rough, and the interpolation's noise can make it far too light.", "The remaining notes are on the crystal's structure and ground state.", "r²SCAN makes azides too stable beside N₂. So an azide can seem stable though the real one would release energy by giving off N₂.", "Without a U, the gap in r²SCAN+rVV10 of a compound with moments on an open d shell can be several times too narrow.", "r²SCAN+rVV10 can choose the wrong magnetic order, or give one to a crystal that really has none."], "caution": "Some of these results are doubtful; see the notes after them.", "values": {"electron_mass_mₑ": 12, "electron_masses_by_direction_mₑ": {"along b": 7.2, "along c": 16, "normal to the bc plane": 21}, "electron_mass_within_layers_mₑ": 9.9, "electron_density_of_states_mass_mₑ": 6.5, "effective_density_of_conduction_states_at_300_K_per_cm3": 4.2e+20, "conduction_bottom_at": "Γ", "distance_to_the_next_conduction_band_of_its_spin_eV": 0.0, "distance_to_the_conduction_bottom_of_the_other_spin_eV": 0.02, "hole_mass_mₑ": 3.3, "hole_masses_by_direction_mₑ": {"along b": 2.1, "along c": 2.3, "normal to the bc plane": "over 50"}, "hole_mass_within_layers_mₑ": 2.2, "hole_density_of_states_mass_mₑ": 3.2, "effective_density_of_valence_states_at_300_K_per_cm3": 1.5e+20, "valence_top_at": "Γ", "distance_to_the_next_valence_band_of_its_spin_eV": 0.0, "distance_to_the_valence_top_of_the_other_spin_eV": 0.3}, "structure": {"cell": {"a": 11.571, "b": 8.268, "c": 7.712, "beta": 93.9}, "sites": [["Ni", "2a", 0, 0, 0], ["C", "4e", 0.1226, 0.181, 0.5219], ["C", "4e", 0.203, 0.0642, 0.4844], ["C", "4e", 0.2409, 0.115, 0.9366], ["C", "4e", 0.3059, 0.1113, 0.4163], ["C", "4e", 0.326, 0.2234, 0.8957], ["C", "4e", 0.3715, 0.685, 0.904], ["C", "4e", 0.3921, 0.5108, 0.8628], ["O", "4e", 0.4752, 0.0322, 0.2851], ["N", "4e", 0.0507, 0.5985, 0.2729], ["N", "4e", 0.079, 0.7213, 0.2133], ["N", "4e", 0.1099, 0.6606, 0.6444], ["N", "4e", 0.1391, 0.1614, 0.9947], ["H", "4e", 0.0417, 0.1461, 0.5736], ["H", "4e", 0.1832, 0.5618, 1.0047], ["H", "4e", 0.2522, -0.014, 0.9211], ["H", "4e", 0.291, 0.7235, 0.833], ["H", "4e", 0.3599, 0.7011, 0.0423], ["H", "4e", 0.4055, 0.1796, 0.8457], ["H", "4e", 0.4431, 0.7412, 0.3651]], "relaxed_in": "r²SCAN+rVV10", "starting_structure": "a measured one from the Crystallography Open Database"}, "ground_state": {"method": "r²SCAN+rVV10", "program": "dft", "energy_above_hull_meV_per_atom": 283, "magnetic_order": "ferromagnetic", "kind_of_order_is_decided_in_this_method": false}, "notes_on_the_results": {"notes": ["Holes, whose edge lies at Γ: 2.11 mₑ along b, 2.33 along c and over 590 normal to the bc plane, with a harmonic mean of 3.31. Within the layers the mass runs from 2.11 mₑ along b to 2.33 along c, with a harmonic mean of 2.21. Their density-of-states mass, that of one band with both spins which would hold as many carriers as all their valleys do, is 3.23 mₑ. At the edge's own wavevector, the next band of its spin lies 0.03 eV lower. Among the states within 0.1 eV of the edge, that vertical distance falls to zero. The other spin's edge lies about 0.30 eV lower.", "The remaining notes are on the crystal's structure and ground state.", "Its volume ends 7% smaller than in the measured structure from which it began. The calculation leaves out thermal and zero-point expansion.", "The magnetic order is undecided, since the lowest states are too close to rank with confidence."], "on_the_method": {"known_error": "We have no test on magnets or on bands as narrow as its electrons' and holes', whose masses depend strongly on the functional, and whose real carriers often hop as small polarons."}}, "run_times": {"this_property": ["r²SCAN+rVV10 single point with band energies, 5 runs (78 atoms, 60 k-points, spin-polarised): from 54 s (bands at 25 k-points) to 4.8 min (bands at 320 k-points) on 16 vCPUs (AMD EPYC), summing to 13 min.", "BoltzTraP2, band interpolation and Boltzmann transport (78 atoms, 16 bands, 421 irreducible k-points): 4 s on 4 vCPUs (AMD EPYC).", "Together these used 3.5 vCPU-hours."]}}